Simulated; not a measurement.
{"material": "amorphous SiO₂/largely crystalline HfO₂ with an oxide layer of 75% La and 25% Dy", "family": "dipole layers between amorphous silica and largely crystalline hafnia", "design": {"dopant": "La", "codopant": "Dy", "share": 25}, "added_cations_1e14_per_cm2": {"Dy": 1.81, "La": 5.44}, "method": "Learned potentials made this structure. NEP89 quenched the two films, and PET-MAD relaxed them, and then, with every mass set to 25 u, melted the middle of the stack at 5000 K, held it at 3200 K for 4.5 ps, cooled it to 1400 K in 9 ps and then to 100 K, and relaxed it. r²SCAN in our DFT code at 500 eV (PAW, Γ point, dipole correction) then relaxed it for up to 12 steps, towards 0.12 eV/Å. Atoms tagged 0 stayed where the potentials put them, and those tagged 2 moved as one body. The undoped stacks' and crystalline oxides' values were calculated beforehand in our DFT code, with the same PAW files. A threshold shift is the vacuum step of a blank, which is the same stack with a layer of HfO₂, less this stack's. The learned potential is poor for open 4f shells, so it melted Y in place of Dy, and only the DFT relaxation tells the two apart. There Dy is trivalent, with its 4f electrons held in the core, so their levels are left out of the gap.", "check_against_measurements": "This method missed its check: for six elements, differences between mean shifts were 0.32 V off, where 0.25 was allowed and predicting no change gives 0.44. That supports a large change's direction, and not its size. The other quantities are unchecked. Measured with Dy alone, in other stacks: about −0.25 V from a 1 nm cap, of which an unknown share reached the interface (Van Elshocht et al., Journal of Vacuum Science and Technology B 27, 209, 2009).", "limits": "There is no silicon channel, gate metal or fixed charge, and the layer was put at the interface by hand. The potentials have no explicit long-range electrostatics. PET-MAD's energies favour large dipoles more than r²SCAN's do, so it probably exaggerates differences between layers. The slab's free faces can set its gap. The melt's height is fixed by an assumed volume for each oxide, which the added thickness mostly repeats.", "note": "This is one small glass. Its step scatters from glass to glass by 0.6 to 1.2 V, depending on the layer, so only the mean of many is a prediction. A state's shares are as our DFT code divides it among the atoms, and another division would give other shares.", "caution": "Some of these results are doubtful; see the notes after them.", "zero_of_the_shifts": "The blank only adds HfO₂ to HfO₂, which should shift nothing, yet its vacuum step lies 0.26 ± 0.05 V from that of the stack with no layer, for an unknown cause. So the zero of these shifts is unsure by about that much, and those from the blank were mostly more negative than the measured ones.", "threshold_shift_of_all_cells_V": {"mean": -0.62, "standard_error": 0.06, "cells": 127, "mean_from_the_stack_with_no_layer": -0.359}, "r2SCAN": {"vacuum_step_hafnia_less_silica_eV": -0.179, "slab_gap_eV": 4.12, "highest_filled_state_shares": {"Si": 0.0, "O": 0.94, "Hf": 0.04, "La": 0.01, "Dy": 0.01}, "lowest_empty_state_shares": {"Si": 0.21, "O": 0.6, "Hf": 0.01, "La": 0.18, "Dy": 0.0}, "threshold_shift_V": -1.349, "largest_force_left_eV_per_angstrom": 0.387, "dopants": {"Dy": {"effective_coordination_number": 6.09, "oxygen_bond_angstrom": 2.296, "share_of_its_oxygens_on_Si": 0.18, "share_of_its_oxygens_on_Hf": 1.0}, "La": {"effective_coordination_number": 4.97, "oxygen_bond_angstrom": 2.397, "share_of_its_oxygens_on_Si": 0.61, "share_of_its_oxygens_on_Hf": 0.64}}, "Si_O_Si_bridges": 40, "oxygens_on_one_Si": 16, "O_O_bonds": 0}, "structure_from_the_learned_potentials": {"cell_angstrom": [10.5, 10.5, 30.0], "elements": "Si O O O O O O O O O Si O Si O O Si Si Si O O O O Si O O O O O Si O O Si O O O Si Si O O O O O O O O Si O Si O O Si Si Si O Si Si Si Si O O Si O O Si O O O Si O O Si O O O Hf Hf Hf O O Hf Hf O O O O Hf O O O Hf O O Hf O O O Hf O O Hf Hf Hf O Hf O O O O Hf O Hf O O O Hf Hf O O O O Hf O Hf O Hf O O O O Hf O O O O O O O Hf O O O O Hf Hf La La La O Dy O O O O O La La La O O O Dy O O O", "tags": "10111111100010110000100100100100111111000100100010111111100011001100011121121111111122221112121212122121122122222111212221212212122211211121122211111111111111111111", "positions_angstrom": [[7.945, 4.076, 15.89], [1.604, 3.578, 8.881], [8.882, 1.702, 9.93], [0.269, 2.962, 11.202], [8.67, 5.717, 12.624], [8.384, 9.684, 10.064], [6.863, 9.984, 12.785], [5.601, 4.844, 10.748], [5.383, 9.166, 10.774], [5.848, 6.997, 9.244], [1.526, 3.075, 7.348], [8.261, 9.441, 5.616], [9.538, 9.365, 11.162], [1.726, 1.472, 7.282], [9.079, 8.235, 12.184], [7.266, 0.641, 13.891], [8.939, 3.014, 6.263], [4.393, 4.19, 7.29], [9.164, 0.213, 7.74], [5.529, 4.785, 6.231], [4.662, 1.185, 10.632], [5.599, 0.946, 6.445], [9.341, 0.075, 6.122], [8.616, 0.206, 14.736], [7.541, 5.536, 7.801], [2.897, 3.779, 6.684], [2.192, 3.145, 13.955], [0.413, 10.182, 5.86], [8.28, 0.438, 9.06], [4.762, 3.274, 13.186], [4.138, 5.215, 8.522], [7.196, 8.347, 6.249], [1.312, 5.312, 10.99], [6.614, 7.384, 12.282], [0.894, 0.847, 9.82], [10.259, 1.5, 10.772], [1.45, 9.814, 9.664], [8.454, 5.24, 16.888], [1.435, 9.415, 8.1], [3.192, 10.084, 6.212], [8.231, 4.339, 5.559], [9.974, 0.306, 11.881], [5.116, 2.912, 7.985], [6.744, 0.899, 8.775], [8.249, 6.788, 10.131], [7.1, 5.345, 6.241], [7.702, 2.66, 7.286], [7.386, 6.855, 8.745], [2.858, 9.72, 10.428], [7.171, 6.848, 5.561], [1.529, 3.774, 10.492], [4.824, 5.888, 9.849], [3.3, 3.69, 12.846], [7.741, 2.596, 16.56], [4.398, 10.239, 10.068], [8.116, 6.931, 11.769], [5.826, 8.846, 12.287], [1.708, 10.411, 6.844], [7.702, 8.119, 7.778], [9.097, 1.572, 5.471], [2.479, 1.79, 14.952], [3.088, 5.337, 12.978], [4.488, 10.1, 8.441], [6.295, 1.896, 7.583], [0.391, 8.858, 10.425], [6.087, 8.289, 15.61], [5.653, 8.899, 6.266], [4.717, 10.113, 6.832], [10.487, 3.394, 6.773], [2.851, 3.297, 11.307], [2.436, 6.275, 11.75], [3.599, 6.635, 10.686], [4.69, 5.959, 24.529], [1.082, 5.94, 20.985], [4.982, 5.792, 18.748], [6.128, 9.462, 23.002], [0.137, 2.506, 18.986], [3.712, 3.988, 18.883], [9.108, 3.595, 19.533], [7.695, 0.609, 20.391], [1.966, 7.665, 20.353], [0.984, 1.104, 14.977], [6.704, 2.43, 20.803], [6.246, 5.92, 20.875], [2.248, 5.961, 24.478], [0.878, 2.461, 22.997], [9.94, 9.461, 24.529], [5.014, 0.712, 22.711], [3.442, 6.267, 19.998], [2.464, 0.561, 20.346], [4.252, 1.051, 19.596], [10.262, 7.711, 22.714], [9.671, 1.749, 15.819], [5.015, 7.71, 22.716], [8.615, 9.188, 20.137], [10.264, 4.212, 22.713], [5.061, 9.673, 19.088], [2.248, 2.461, 24.47], [6.156, 0.541, 15.102], [8.794, 4.209, 24.106], [6.131, 2.461, 23.007], [7.507, 4.274, 20.286], [9.94, 5.96, 24.529], [7.385, 7.653, 20.356], [3.364, 0.618, 14.255], [5.014, 4.21, 22.715], [2.289, 0.708, 22.515], [8.99, 8.18, 17.37], [0.879, 5.962, 23.003], [2.248, 9.464, 24.476], [3.542, 4.208, 24.103], [7.499, 2.464, 24.485], [7.542, 4.206, 22.522], [9.248, 3.68, 14.887], [2.354, 4.451, 20.358], [9.738, 6.435, 17.797], [7.541, 0.716, 22.522], [1.06, 4.463, 18.864], [7.541, 7.71, 22.521], [4.689, 9.46, 24.526], [3.542, 0.709, 24.1], [6.207, 9.528, 20.88], [6.128, 5.96, 23.005], [6.31, 4.298, 18.67], [3.543, 7.709, 24.104], [7.498, 9.464, 24.476], [5.914, 7.736, 18.869], [2.292, 4.212, 22.516], [1.047, 9.487, 20.879], [8.793, 7.71, 24.105], [9.942, 2.459, 24.526], [10.262, 0.71, 22.711], [0.797, 7.595, 18.752], [0.357, 2.835, 17.019], [4.689, 2.458, 24.529], [8.57, 6.257, 19.588], [6.789, 0.351, 18.565], [4.583, 9.641, 15.291], [7.499, 5.962, 24.478], [1.382, 0.754, 18.752], [9.512, 1.07, 19.918], [2.291, 7.71, 22.52], [0.879, 9.461, 23.001], [8.794, 0.71, 24.105], [2.203, 4.532, 16.88], [6.128, 2.727, 11.414], [1.784, 9.382, 13.683], [4.306, 5.853, 16.896], [7.616, 9.728, 16.602], [3.226, 2.421, 16.245], [1.489, 2.519, 20.719], [3.34, 9.14, 19.916], [2.868, 8.588, 15.295], [6.655, 4.665, 15.133], [5.3, 6.319, 14.744], [10.471, 5.338, 13.908], [5.292, 2.264, 17.728], [4.577, 8.693, 13.293], [0.475, 5.963, 16.087], [9.411, 0.428, 17.243], [10.285, 9.65, 18.81], [7.467, 1.991, 13.092], [4.649, 10.189, 17.207], [1.599, 7.339, 12.585]]}, "structure_after_r2SCAN": {"cell_angstrom": [10.5, 10.5, 30.0], "elements": "Si O O O O O O O O O Si O Si O O Si Si Si O O O O Si O O O O O Si O O Si O O O Si Si O O O O O O O O Si O Si O O Si Si Si O Si Si Si Si O O Si O O Si O O O Si O O Si O O O Hf Hf Hf O O Hf Hf O O O O Hf O O O Hf O O Hf O O O Hf O O Hf Hf Hf O Hf O O O O Hf O Hf O O O Hf Hf O O O O Hf O Hf O Hf O O O O Hf O O O O O O O Hf O O O O Hf Hf La La La O Dy O O O O O La La La O O O Dy O O O", "tags": "10111111100010110000100100100100111111000100100010111111100011001100011121121111111122221112121212122121122122222111212221212212122211211121122211111111111111111111", "positions_angstrom": [[8.431, 3.617, 15.632], [1.604, 3.578, 8.881], [8.924, 1.702, 9.899], [0.344, 2.909, 11.222], [8.545, 5.702, 12.72], [8.363, 9.686, 10.068], [6.671, 9.814, 12.909], [5.781, 4.763, 10.564], [5.415, 9.187, 10.697], [5.848, 6.997, 9.244], [1.526, 3.075, 7.348], [8.261, 9.441, 5.616], [9.538, 9.34, 11.148], [1.726, 1.472, 7.282], [9.058, 8.197, 12.137], [7.39, 0.51, 13.813], [8.939, 3.014, 6.263], [4.393, 4.19, 7.29], [9.164, 0.213, 7.74], [5.529, 4.785, 6.231], [4.57, 1.189, 10.603], [5.599, 0.946, 6.445], [9.341, 0.075, 6.122], [8.821, 0.0, 14.419], [7.541, 5.536, 7.801], [2.897, 3.779, 6.684], [2.592, 2.917, 13.936], [0.413, 10.182, 5.86], [8.28, 0.438, 9.06], [4.961, 3.728, 13.039], [4.138, 5.215, 8.522], [7.196, 8.347, 6.249], [1.308, 5.28, 10.838], [6.618, 7.282, 12.061], [0.94, 0.831, 9.825], [10.287, 1.473, 10.77], [1.446, 9.786, 9.664], [9.071, 5.015, 16.186], [1.435, 9.415, 8.1], [3.192, 10.084, 6.212], [8.231, 4.339, 5.559], [9.984, 0.274, 11.849], [5.116, 2.912, 7.985], [6.744, 0.899, 8.775], [8.322, 6.716, 10.078], [7.1, 5.345, 6.241], [7.702, 2.66, 7.286], [7.386, 6.855, 8.745], [2.857, 9.641, 10.427], [7.171, 6.848, 5.561], [1.568, 3.73, 10.48], [4.877, 5.836, 9.838], [3.406, 3.735, 12.789], [8.437, 2.24, 16.491], [4.373, 10.23, 10.054], [8.163, 6.872, 11.714], [5.783, 8.686, 12.17], [1.708, 10.411, 6.844], [7.702, 8.119, 7.778], [9.097, 1.572, 5.471], [2.985, 1.472, 14.723], [2.802, 5.25, 12.994], [4.488, 10.1, 8.441], [6.295, 1.896, 7.583], [0.363, 8.83, 10.373], [6.556, 8.005, 15.125], [5.653, 8.899, 6.266], [4.717, 10.113, 6.832], [10.487, 3.394, 6.773], [2.929, 3.303, 11.27], [2.37, 6.204, 11.691], [3.677, 6.493, 10.77], [5.304, 5.581, 24.15], [1.694, 5.546, 20.606], [5.592, 5.447, 18.37], [6.743, 9.084, 22.623], [0.752, 2.176, 18.617], [4.382, 3.663, 18.521], [9.76, 3.301, 19.194], [8.303, 0.233, 20.013], [2.53, 7.293, 19.985], [1.497, 0.766, 14.653], [7.319, 2.058, 20.391], [6.851, 5.551, 20.494], [2.862, 5.583, 24.098], [1.492, 2.084, 22.618], [10.555, 9.083, 24.149], [5.628, 0.334, 22.332], [4.027, 5.931, 19.589], [3.03, 0.192, 19.968], [4.832, 0.671, 19.265], [10.877, 7.334, 22.335], [10.175, 1.351, 15.49], [5.629, 7.332, 22.336], [9.234, 8.819, 19.759], [10.878, 3.834, 22.334], [5.622, 9.295, 18.808], [2.862, 2.084, 24.091], [6.472, 0.488, 15.178], [9.408, 3.832, 23.727], [6.746, 2.083, 22.628], [8.111, 3.907, 19.904], [10.555, 5.583, 24.149], [7.988, 7.298, 19.983], [3.932, 0.449, 13.903], [5.628, 3.832, 22.335], [2.904, 0.331, 22.136], [9.517, 7.76, 16.994], [1.494, 5.584, 22.623], [2.862, 9.087, 24.096], [4.156, 3.831, 23.724], [8.113, 2.086, 24.105], [8.156, 3.829, 22.142], [9.565, 3.189, 14.457], [2.997, 4.089, 19.981], [10.307, 6.076, 17.49], [8.156, 0.338, 22.143], [1.731, 4.076, 18.478], [8.155, 7.333, 22.142], [5.303, 9.082, 24.147], [4.156, 0.331, 23.721], [6.837, 9.138, 20.528], [6.742, 5.582, 22.625], [6.971, 3.995, 18.255], [4.157, 7.332, 23.725], [8.113, 9.086, 24.096], [6.545, 7.385, 18.491], [2.906, 3.835, 22.137], [1.612, 9.119, 20.492], [9.408, 7.332, 23.726], [10.556, 2.082, 24.147], [10.877, 0.332, 22.331], [1.324, 7.21, 18.399], [0.841, 2.489, 16.645], [5.304, 2.08, 24.15], [9.145, 5.875, 19.202], [7.368, -0.043, 18.215], [4.998, 9.364, 15.029], [8.113, 5.584, 24.098], [1.966, 0.398, 18.362], [10.072, 0.721, 19.437], [2.906, 7.333, 22.141], [1.493, 9.083, 22.622], [9.409, 0.333, 23.726], [2.868, 4.209, 16.508], [6.169, 2.641, 11.281], [2.228, 9.208, 13.44], [4.907, 5.565, 16.52], [8.067, 9.312, 16.316], [3.731, 1.989, 16.052], [2.091, 2.153, 20.351], [3.915, 8.76, 19.62], [3.156, 8.686, 15.278], [6.931, 3.938, 15.161], [6.047, 5.843, 14.397], [10.56, 5.204, 13.95], [5.944, 1.875, 17.33], [4.521, 8.335, 13.094], [1.097, 5.623, 15.884], [9.973, -0.106, 16.751], [10.88, 9.285, 18.392], [7.471, 1.79, 12.886], [5.2, 9.676, 16.954], [1.462, 7.266, 12.43]]}, "notes_on_the_results": {"known_limit": "Where our DFT code holds a lanthanide's 4f shell in the core, it uses pslibrary's PAW files with an added f projector. That projector was set by agreement with VASP, so a repeat in VASP isn't wholly independent. "}, "run_times": ["melt and quench of 2 cells with the learned potential PET-MAD, 64 runs (164 atoms): 2,838 to 6,521 s each on 4 vCPUs (AMD EPYC, Intel Xeon).", "r²SCAN relaxation in our DFT code, 127 runs (164 atoms): 148 to 838 s each on 16 vCPUs (AMD EPYC, Intel Xeon).", "HSE06 single point in our DFT code, 4 runs (164 atoms): 502 to 893 s each on 16 vCPUs (AMD EPYC, Intel Xeon)."]}